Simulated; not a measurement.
{"formula": "Ba6Al4(B6O13)(B6O14)(BO3)2", "space_group": "P-1", "property": "the gap and the moments in a hybrid functional", "method": {"name": "a hybrid functional, starting from the crystal as relaxed in r²SCAN", "program": "dft", "settings": {"hybrid": "B3LYP"}, "run_in": "B3LYP", "as_run": ["The DFT code calculated the crystal as relaxed in r²SCAN, with no atom moved, in B3LYP, which has 20% exact exchange at every range, with parameters fitted to molecules."], "in_general": "Bands and any moments are made self-consistent in the hybrid from the ground state's magnetic order, with atoms held and without spin–orbit coupling. The less a crystal screens, the more exact exchange it needs. In our tests against 125 nonmagnetic solids' measured gaps, HSE06 was mostly nearer where PBE0 gave under 5 eV, which averaged 0.5 too wide. PBE0 was nearer above. Beyond 6.5 eV both fell short. The DFT code gives the levels and the moments, and our own scripts find the band edges among them."}, "notes": ["The DFT code calculated the crystal as relaxed in r²SCAN, with no atom moved, in B3LYP, which has 20% exact exchange at every range, with parameters fitted to molecules."], "structure": {"cell": {"a": 7.025, "b": 13.926, "c": 14.756, "alpha": 86.63, "beta": 89.01, "gamma": 83.52}, "sites": [["Ba", "2i", 0.0434, 0.1458, 0.243], ["Ba", "2i", 0.0521, 0.6397, 0.242], ["Ba", "2i", 0.2097, 0.9046, 0.4536], ["Ba", "2i", 0.2162, 0.4083, 0.4529], ["Ba", "2i", 0.4271, 0.8863, 0.1751], ["Ba", "2i", 0.438, 0.3908, 0.1716], ["Al", "2i", 0.0503, 0.5923, 0.9662], ["Al", "2i", 0.0616, 0.1788, 0.9576], ["Al", "2i", 0.281, 0.6422, 0.627], ["Al", "2i", 0.288, 0.1408, 0.6279], ["B", "2i", -0.0019, 0.6094, 0.7705], ["B", "2i", 0.0096, 0.1152, 0.7738], ["B", "2i", 0.1562, 0.6714, 0.4452], ["B", "2i", 0.16, 0.1696, 0.447], ["B", "2i", 0.2302, 0.3666, 0.9333], ["B", "2i", 0.2541, 0.862, 0.9246], ["B", "2i", 0.4139, 0.4459, 0.6482], ["B", "2i", 0.4189, 0.1178, 0.0348], ["B", "2i", 0.4252, 0.6256, 0.0351], ["B", "2i", 0.4273, 0.9446, 0.6485], ["B", "2i", 0.4288, 0.7238, 0.3392], ["B", "2i", 0.429, 0.227, 0.339], ["B", "2i", 0.4746, 0.373, 0.8033], ["B", "2i", 0.4972, 0.1267, 0.1995], ["O", "2i", 0.0463, 0.3658, 0.1408], ["O", "2i", 0.0475, 0.8447, 0.143], ["O", "2i", 0.07, 0.8566, 0.947], ["O", "2i", 0.0699, 0.5941, 0.4249], ["O", "2i", 0.0786, 0.0921, 0.4226], ["O", "2i", 0.0797, 0.303, 0.9643], ["O", "2i", 0.0938, 0.9489, 0.2615], ["O", "2i", 0.1087, 0.4495, 0.2709], ["O", "2i", 0.117, 0.4607, 0.9501], ["O", "2i", 0.1441, 0.655, 0.7269], ["O", "2i", 0.1655, 0.1519, 0.7315], ["O", "2i", 0.1634, 0.1963, 0.5356], ["O", "2i", 0.1719, 0.7016, 0.5319], ["O", "2i", 0.227, 0.729, 0.3738], ["O", "2i", 0.2337, 0.2309, 0.3798], ["O", "2i", 0.2873, 0.6253, 0.9725], ["O", "2i", 0.2947, 0.1172, 0.9662], ["O", "2i", 0.2919, 0.3504, 0.8413], ["O", "2i", 0.3101, 0.8588, 0.8356], ["O", "2i", 0.3425, 0.5225, 0.593], ["O", "2i", 0.3514, 0.0209, 0.5947], ["O", "2i", 0.3724, 0.1033, 0.1245], ["O", "2i", 0.3953, 0.5989, 0.1253], ["O", "2i", 0.3912, 0.8717, 0.9898], ["O", "2i", 0.3981, 0.3504, 0.9942], ["O", "2i", 0.4062, 0.2103, 0.2412], ["O", "2i", 0.4203, 0.707, 0.2416], ["O", "2i", 0.4436, 0.8539, 0.6162], ["O", "2i", 0.4511, 0.3569, 0.6123], ["O", "2i", 0.4465, 0.4587, 0.7379], ["O", "2i", 0.4863, 0.9581, 0.7353], ["O", "2i", 0.495, 0.8162, 0.3526], ["O", "2i", 0.4997, 0.6816, 0.6516]], "relaxed_in": "r²SCAN", "starting_structure": "a measured one from the Crystallography Open Database"}, "values": {"band_gap_by_B3LYP_in_eV": 6.61}, "notes_on_the_results": {"notes": ["Band gap (B3LYP): 6.61 eV, direct, at Γ. r²SCAN's own gap is 5.14 eV, and direct."]}, "run_times": {"this_calculation": ["B3LYP single point with band energies (114 atoms, 3 k-points, bands at 7 k-points): 2.2 min on 32 vCPUs (AMD EPYC)."]}}